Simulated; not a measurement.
{"formula": "Cu2CdGeTe3S", "space_group": "Cm", "property": "point defect", "of": {"defect": "Te on S's site"}, "method": {"name": "r²SCAN+rVV10 supercell at one k-point, searched from several starting structures in PBEsol, corrected for its size, and set against HSE06's band edges", "program": "VASP 6.6.1, with our DFT code for the band edges and the permittivity, and pydefect 0.10.1 for the correction", "known_error": "This sort of defect wasn't checked systematically, but donors' levels deeper than 0.1 eV were 0.4 eV from measured ones on average, and anion vacancies' 0.6 eV; formation energies were 0.5 eV off for Schottky and Frenkel pairs, nearly all in halides, and a like calculation of neutral oxygen vacancies was 0.8 eV off."}, "notes": ["An electron that might trap itself beside it wasn't sought. Only the nearest neighbours are listed, so longer bonds may be left out.", "The remaining notes are on the crystal's structure and ground state.", "The ground state's two gaps alone don't show whether spin–orbit coupling has inverted the bands.", "r²SCAN+rVV10 puts Cu's and Ag's filled d levels too high, so such a compound's gap is typically 0.6 to 1.1 eV too narrow, and can close."], "caution": "Some of these results are doubtful; see the notes after them.", "values": {"host_band_gap_eV": 0.76, "stable_charges": [0], "transition_levels": [], "formation_energy_with_fermi_level_at_valence_band_top_eV": {"0": 0.01}, "formation_energy_with_fermi_level_in_mid_gap_eV": 0.01, "growth_for_these_energies": {"favours_the_defect": "most", "chemical_potentials_from_elements_at_0_K_eV": {"Te": 0.0, "S": -0.63}, "in_equilibrium_with": ["the phases into which the crystal would decompose, in its place", "solid GeTe from Alexandria", "solid Cu₅Ge₂S₇ (structure by analogy)", "solid Cu₃GeTe₄ (structure by analogy)"]}}, "structure": {"cell": {"a": 8.445, "b": 8.477, "c": 7.086, "beta": 125.56}, "sites": [["Cu", "4b", 0, 0.2242, 0], ["Cd", "2a", 0.4713, 0, 0.4572], ["Ge", "2a", 0.0076, 0, 0.4664], ["Te", "2a", 0.6253, 0, 0.1921], ["Te", "4b", 0.1309, 0.2377, 0.7524], ["S", "2a", 0.0962, 0, 0.2144]], "relaxed_in": "r²SCAN+rVV10", "starting_structure": "a calculated one from the Open Quantum Materials Database"}, "ground_state": {"method": "r²SCAN+rVV10", "program": "our DFT code", "energy_above_hull_meV_per_atom": 34, "magnetic_order": "none"}, "notes_on_the_results": {"notes": ["Charges from +2 to −2 were calculated, in a supercell of 48 atoms whose images lie 11.0 Å apart. There, at one mean-value k-point, away from Γ, VASP relaxed 15 defect structures with PBEsol, and then, with r²SCAN+rVV10, the best at each charge that the defect held. A relaxation stops, often at its first step in the second functional, once it is predicted to gain under 4 meV more in the first or 8 meV in the second, and that gain is counted. One that runs out of steps may have up to 50 meV left. The size correction (after Kumagai and Oba) uses a static permittivity of 12.4 to 13.9 by axis, from our DFT code's perturbation theory with r²SCAN. That functional gives this crystal a direct gap of only 0.28 eV, so the permittivity is a rough one, from a coarse k-mesh that avoids the points of high symmetry.", "Aligned by the mean electrostatic potential, HSE06's valence-band top lies 0.43 eV below r²SCAN+rVV10's, and its conduction-band bottom 0.12 eV above r²SCAN+rVV10's, whose gap is 0.21 eV with the supercell's settings. These values leave out spin–orbit coupling, which narrows the ground state's gap by 0.08 eV. Unless it is said below, a deep level stays put while those edges move, so its depth changes by that edge's shift.", "The defect is neutral at every Fermi level, with no level in the gap.", "At a charge of 0, it has 2 Cu at 2.53 Å, 1 Ge at 2.59 Å and 1 Cd at 2.80 Å, where S had 2 Cu at 2.27 Å, 1 Ge at 2.30 Å and 1 Cd at 2.58 Å.", "These energies put the crystal 34 meV per atom above its competing phases of other formulas, so it is taken as level with them, which narrows the chemical potentials' range or fixes them."]}, "run_times": {"this_property": ["Our DFT code, r²SCAN single point, 2 runs (8 atoms): 8 s (48 k-points) and 20 s (200 k-points) on 4 vCPUs (AMD EPYC).", "Our DFT code, r²SCAN single point with band energies (8 atoms, 120 k-points, bands at 172 k-points): 15 s on 16 vCPUs (AMD EPYC).", "Our DFT code, r²SCAN single point with band energies, 2 runs (8 atoms): 13 s (120 k-points, bands at 10 k-points) and 16 s (100 k-points, bands at 4 k-points) on 4 vCPUs.", "Our DFT code, HSE06 single point with band energies, 2 runs (8 atoms, 75 k-points): 62 s (bands at 3 k-points) and 2.4 min (bands at 5 k-points) on 16 vCPUs.", "Our DFT code, HSE06 single point (8 atoms, 75 k-points): 70 s on 16 vCPUs (AMD EPYC).", "Our DFT code, r²SCAN DFPT permittivity and Born charges with their ground state (8 atoms, 45 k-points): 10 min on 4 vCPUs (Intel Xeon 6975P-C).", "Our DFT code, r²SCAN DFPT Γ-point phonons with their ground state (8 atoms, 45 k-points): 47 min on 4 vCPUs (Intel Xeon 6975P-C).", "pydefect, finite-size charge corrections, 12 runs: 2 to 3 s each on 4 vCPUs (AMD EPYC), summing to 30 s.", "Its runs, timed or not, include those on the perfect crystal, and any on an element, but not those behind its hull of competing phases."]}}